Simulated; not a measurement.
{"formula": "Rh5Cu", "space_group": "Cm", "property": "electric field gradients and quadrupole couplings", "method": {"name": "r²SCAN", "program": "dft", "known_error": "In our tests on 74 crystals, none a known magnet or with a U, 83 quadrupole couplings lay typically 10% from the measured ones, but small ones can be far off, and in four salts with nearly degenerate d orbitals Fe's Mössbauer splittings were mostly 1.6 to 3 times too large."}, "notes": ["The gradients are for atoms at rest. Vzz is the tensor's principal value of largest size. A coupling is the size of eQVzz/h, for the isotope's tabulated quadrupole moment Q (Stone, IAEA, INDC(NDS)-0833, 2021). A site's number counts its element's sites in the structure's order.", "The gradients are those of the magnetic state, whose order, uneven filling of the orbitals or slight distortion can give a site a gradient or an asymmetry that the structure's symmetry forbids. Where it makes a site's atoms differ, the largest is given. An NQR line leaves out the hyperfine field of that order, which would split it."], "caution": "Some of these results are doubtful; see the notes after them.", "values": {"sites": {"Rh1": {"Vzz_1e21_V_per_m2": 1.33, "asymmetry": 0.59}, "Rh2": {"Vzz_1e21_V_per_m2": 1.7, "asymmetry": 0.95}, "Rh3": {"Vzz_1e21_V_per_m2": -1.99, "asymmetry": 0.6}, "Rh4": {"Vzz_1e21_V_per_m2": -3.58, "asymmetry": 0.04}, "Rh5": {"Vzz_1e21_V_per_m2": 1.76, "asymmetry": 0.64}, "Cu": {"Vzz_1e21_V_per_m2": -0.6, "asymmetry": 0.39, "Vzz_axis": "at 24° to its shortest bond (to Rh)", "isotope": "63Cu", "quadrupole_coupling_size_MHz": 3.19, "highest_NQR_line_MHz": 1.64}}}, "structure": {"cell": {"a": 9.768, "b": 2.695, "c": 6.374, "beta": 104.89}, "sites": [["Rh", "2a", 0, 0, 0], ["Rh", "2a", 0.0537, 0, 0.6074], ["Rh", "2a", 0.3306, 0, 0.6631], ["Rh", "2a", 0.6643, 0, 0.3314], ["Rh", "2a", 0.7221, 0, 0.9462], ["Cu", "2a", 0.3873, 0, 0.2778]], "relaxed_in": "r²SCAN", "starting_structure": "a calculated one from the Alexandria database"}, "ground_state": {"method": "r²SCAN", "program": "dft", "energy_above_hull_meV_per_atom": 65, "magnetic_order": "ferromagnetic", "kind_of_order_is_decided_in_this_method": false}, "notes_on_the_results": {"notes": ["By Löwdin's projections, Cu's d orbitals hold 9.70 electrons, and dxy + dx²−y² − (dxz + dyz)/2 − dz² is +0.01, with z along the axis of Vzz. These counts move charge from anions to cations, so they compare only between sites with like neighbours, and to about 0.03 electron. A positive imbalance makes Vzz more positive, but uneven p orbitals, which aren't counted, often outweigh it.", "At Rh1, Rh2, Rh3, Rh4 and Rh5, a coarser mesh of k-points may change the gradient by up to a quarter, or by 0.04 × 10²¹ V/m² where it is small.", "Where the asymmetry is near 1, Vzz's sign and axis say little.", "The remaining notes are on the crystal's structure and ground state.", "The magnetic order is undecided, since the lowest states are too close to rank with confidence. DFT often gives a metal weak moments that the real one lacks, so this one's may not be real.", "The ground state leaves out spin–orbit coupling, which is strong on Rh, and can change or remove the moments, and with them the order and any gap."]}, "run_times": {"this_property": ["r²SCAN single point with electric field gradients, 2 runs (6 atoms, spin-polarised): 2.6 min (2,450 k-points) and 6.4 min (5,400 k-points) on 16 vCPUs (Intel Xeon).", "r²SCAN single point (6 atoms, 1,152 k-points, spin-polarised): 70 s on 16 vCPUs (Intel Xeon).", "Together these used 2.7 vCPU-hours."]}}